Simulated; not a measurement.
{"formula": "Sr2CeZnS5", "space_group": "Cmc2_1", "property": "orbital make-up of the electronic states", "method": {"name": "r²SCAN, with Löwdin's projections of the states", "program": "our DFT code", "known_error": "In our tests on 61 crystals, our DFT code and VASP agreed within 0.05 eV on a centre and 1 point on a share nine times in ten, but another choice of orbitals often changes a share by 10 to 60% of itself, and typically moves a centre by 0.1 eV, or by 0.3 for an early metal's d and 0.7 for a metal's p."}, "notes": ["Our DFT code projects the states on free atoms' orbitals, made orthogonal by Löwdin's method, and our own script averages over energy, so counts and shares are approximate.", "A shell's centre is the mean energy of the middle 80% of its filled states, over all its element's atoms, and its marks are the means around their 10% and 90% points. Its count includes its share of the bonds, so a formally empty shell has one too.", "In our tests against measurement (in arXiv:1505.05245 and arXiv:2007.11150), r²SCAN put the d states of Zn and Cd 1.6 to 3.2 eV too high.", "The shares of the highest filled and the lowest empty state are means over any states that are degenerate with them. Those within 0.3 eV can differ, since a flatter band nearby can outweigh that state.", "The rest of the states lies in shells that aren't named, such as most elements' outer s, or in no orbital, as between the atoms. Most metals' empty p shells aren't projected on, so their neighbours' counts and shares take in part of that weight.", "The empty d shell of Sr is projected on for the shares, and not for the counts.", "The d shells of Sr and Ce are wide enough to take in part of the neighbours' states, so their weight in the filled states can be too high.", "These states are calculated without spin–orbit coupling, which would split Ce 4f.", "The remaining notes are on the crystal's structure and ground state.", "r²SCAN leaves the 4f electron of trivalent Ce at the Fermi level, which can make an insulator a metal. A partly filled 4f shell has several states in r²SCAN, and a calculation can end in one that is up to 0.1 eV per atom above the lowest."], "caution": "The crystal's structure or ground state is in some doubt; see the notes after the results.", "structure": {"cell": {"a": 4.054, "b": 17.418, "c": 12.36}, "sites": [["Sr", "4a", 0, 0.1069, 0], ["Sr", "4a", 0, 0.1206, 0.3612], ["Ce", "4a", 0, 0.2055, 0.6632], ["Zn", "4a", 0, 0.4462, 0.2451], ["S", "4a", 0, 0.049, 0.6463], ["S", "4a", 0, 0.2909, 0.015], ["S", "4a", 0, 0.3101, 0.3126], ["S", "4a", 0, 0.3574, 0.6769], ["S", "4a", 0, 0.4982, 0.9099]], "relaxed_in": "r²SCAN", "starting_structure": "a calculated one from the Alexandria database"}, "values": {"filled_shells": {"Ce 5d": {"electrons_per_atom": 2.2, "centre_eV": null, "lower_mark_eV": null, "upper_mark_eV": -1.3}, "Ce 4f": {"electrons_per_atom": 1.0, "centre_eV": -1.0, "lower_mark_eV": -2.1, "upper_mark_eV": -0.4}, "Zn 3d": {"electrons_per_atom": 10.0, "centre_eV": -6.0, "lower_mark_eV": -6.2, "upper_mark_eV": -5.6}, "S 3p": {"electrons_per_atom": 5.0, "centre_eV": -1.7, "lower_mark_eV": -3.3, "upper_mark_eV": -0.6}}, "shares_within_0.3_eV_of_the_valence_band_top_percent": {"S 3p": 85, "Ce 4f": 5, "Zn 3d": 3, "Sr 4d": 3, "Ce 5d": 1, "the rest": 2}, "shares_within_0.3_eV_of_the_conduction_band_bottom_percent": {"Ce 4f": 97, "S 3p": 2, "Ce 5d": 1}, "shares_of_the_highest_filled_state_percent": {"S 3p": 83, "Ce 4f": 10, "Zn 3d": 4, "Sr 4d": 1, "the rest": 2}, "shares_of_the_lowest_empty_state_percent": {"Ce 4f": 99}}, "ground_state": {"method": "r²SCAN", "program": "our DFT code", "energy_above_hull_meV_per_atom": 35, "magnetic_order": "none"}, "notes_on_the_results": {"notes": ["Part of Ce 5d lies far down, among the s bands, which pull its lower mark down to −11.7 eV, and can pull its centre too, which comes out at −3.66 eV, so neither is given as a value.", "Energies are from the valence-band top, and states are counted down to −12 eV, or −17 for Ce 5d, Zn 3d and S 3p. A shell may have gaps between its marks, so its centre is a mean and needn't be a level. Weight in a distant band can pull a mark far out, and the centre too.", "The remaining notes are on the crystal's structure and ground state.", "At its size, the gap in r²SCAN is typically 20 to 40% too narrow, by our tests, and can be under half the real one.", "Its Ce comes out tetravalent, with no moment, which is doubtful in a compound without N, O, F or Cl: in our tests Ce was trivalent in all 30 such compounds that had a gap and a measured structure, though most of their formulas ask for that. So the real crystal, if it exists, may have moments on Ce, and then a narrower gap or none, whatever the method's usual error."]}, "run_times": {"this_property": ["Our DFT code, r²SCAN single point with density of states, 2 runs (18 atoms, 192 k-points, 980-point k-mesh for the density of states): 3.3 to 4.8 min each on 16 vCPUs (Intel Xeon).", "Of these, the runs added for the analysis of the shells (methods run: r²SCAN) used 76 vCPU-minutes.", "Of these, the runs added for the analysis of the band edges (methods run: r²SCAN) used 53 vCPU-minutes.", "A calculation may also rest on runs that weren't added for it."]}}